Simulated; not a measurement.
{"formula": "KIO3", "space_group": "R3c", "property": "electronic permittivity and Born charges", "method": {"name": "HSE06 perturbation theory, with the ions held, on the structure from r²SCAN", "program": "dft", "known_error": "In our tests of HSE06 on 19 crystals without moments, the electronic permittivity was typically 2% from the measured one, and at worst 35% too low."}, "notes": ["Those differ slightly, which adds to the error of any difference between the runs, and can by itself fail a check.", "The indices and the reflectance, at normal incidence, hold well below the gap and above the vibrations, and the polarisability is by Clausius and Mossotti's relation. A single permittivity is a mean over directions, and the single index and the reflectance follow from the mean electronic permittivity. The principal indices are listed lowest first, and the birefringence is their spread.", "Tensors have x along a and y in the plane of a and b, and a Born tensor is that of the atom at its site's listed position, with a row for each direction of the field.", "The structure's stability wasn't tested in HSE06.", "The values leave out spin–orbit coupling.", "The remaining notes are on the crystal's structure and ground state.", "The gap in r²SCAN is typically 20 to 30% too narrow, by our tests.", "With spin–orbit coupling a gap in r²SCAN is usually too narrow, so it needn't be nearer the real one than the gap without."], "caution": "Some of these results are doubtful; see the notes after them.", "structure": {"cell": {"a": 6.295, "c": 15.536}, "sites": [["K", "6a", 0, 0, 0], ["I", "6a", 0, 0, 0.2496], ["O", "18b", 0.047, 0.4632, 0.4711]], "relaxed_in": "r²SCAN", "starting_structure": "a calculated one from the Materials Project"}, "values": {"electronic_permittivity": 3.14, "refractive_index": 1.77, "principal_refractive_indices": [1.68, 1.815, 1.815], "birefringence": 0.135, "reflectance_below_the_gap": 0.077, "electronic_polarisability_Å3_per_formula_unit": 8.82, "electronic_permittivity_tensor": [[3.29, 0, 0], [0, 3.29, 0], [0, 0, 2.82]], "born_charges_e": [{"site": "K", "mean": 1.23, "tensor": [[1.26, -0.09, 0], [0.09, 1.26, 0], [0, 0, 1.18]]}, {"site": "I", "mean": 3.61, "tensor": [[4.0, -0.28, 0], [0.28, 4.0, 0], [0, 0, 2.84]]}, {"site": "O", "mean": -1.62, "tensor": [[-1.9, -0.82, 0.9], [-0.71, -1.6, 0.64], [0.38, 0.24, -1.34]]}]}, "measured": ["Measured on KIO3 (triclinic, P1): refractive index 1.6959 (single crystal, at 589 nm, least principal value, 298 K).", "Measured on KIO3 (monoclinic): refractive index 1.832 (single crystal, at 589 nm, greatest principal value).", "Measured on KIO3 (monoclinic): refractive index 1.828 (single crystal, at 589 nm, middle principal value)."], "ground_state": {"method": "r²SCAN", "program": "dft", "energy_above_hull_meV_per_atom": 0, "magnetic_order": "none"}, "notes_on_the_results": {"notes": ["The field's k-mesh was a little too coarse. So HSE06's response is corrected by two thirds of the change that r²SCAN shows from that mesh to a converged one, since HSE06's electronic permittivity changed by about that share in our tests. Uncorrected, the mean electronic permittivity is 3.09."]}, "run_times": {"this_property": ["HSE06 single point (10 atoms, 16 k-points): 10 s on 16 vCPUs (Intel Xeon).", "HSE06 DFPT permittivity and Born charges with their ground state (10 atoms, 16 k-points): 92 s on 16 vCPUs (AMD EPYC).", "r²SCAN DFPT permittivity and Born charges with their ground state (10 atoms, 16 k-points): 54 s on 4 vCPUs (Intel Xeon).", "r²SCAN DFPT permittivity and Born charges with their ground state (10 atoms, 4×4×4 k-mesh, further k-points of its own for the field's response): 20 s on 4 vCPUs (AMD EPYC 9R45).", "Together these used 32 vCPU-minutes."]}}